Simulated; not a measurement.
{"formula": "HoIr", "space_group": "Pm-3m", "property": "relaxed structure and ground state", "method": {"name": "vdW-DF3-opt2", "program": "VASP 6.6.1", "in_general": "The crystal is relaxed with density functional theory in VASP, a plane-wave PAW code, using vdW-DF3-opt2, a nonlocal van der Waals functional, with spin. DFT starts from a learned potential's guess (PET-MAD or PET-OMat) where that lies near the starting structure, and from the starting structure too where the guess goes far. A few collinear magnetic orders are tried wherever a moment survives, and the relaxation keeps the starting symmetry unless such an order lowers it. All this is at 0 K, for perfectly ordered crystals, without zero-point energy, spin–orbit coupling or a Hubbard U. VASP gives the energies, forces and stresses, and our own optimiser moves the atoms and the cell, with the stress corrected for the finite cutoff.", "caveats": ["Holding 4f in the core can leave false steps in formation energy against La and Lu, which keep it in the valence. We haven't measured them in vdW-DF3-opt2. A frozen 4f shell overstates the lanthanides' contraction. In our r²SCAN tests against measured cells, insulators' volumes were typically 2% too large with Pr or Nd and 1 to 2% too small with Dy to Tm, against 0.5% too large with Y, La or Lu.", "Our PAW files hold the 4f electrons of Ho in the core, as those of a trivalent ion, so its 4f moments and levels are left out unless a method treats that shell by name."]}, "notes": ["Ho is calculated as trivalent, with its 4f electrons held in the core, so their moment and levels are left out.", "Holding 4f in the core can leave false steps in formation energy against La and Lu, which keep it in the valence. We haven't measured them in vdW-DF3-opt2. A frozen 4f shell overstates the lanthanides' contraction. In our r²SCAN tests against measured cells, insulators' volumes were typically 2% too large with Pr or Nd and 1 to 2% too small with Dy to Tm, against 0.5% too large with Y, La or Lu."], "values": {"volume_Å3_per_atom": 19.31, "density_g_per_cm3": 15.36, "formation_energy_eV_per_atom": -0.897, "band_gap_eV": 0.0, "magnetic_order_without_4f_moments": "none"}, "structure": {"cell": {"a": 3.38}, "sites": [["Ho", "1a", 0, 0, 0], ["Ir", "1b", 0.5, 0.5, 0.5]], "relaxed_in": "vdW-DF3-opt2", "starting_structure": "a measured one from the Crystallography Open Database", "before_relaxation": {"space_group": "Pm-3m", "cell": {"a": 3.383}, "sites": [["Ho", "1a", 0, 0, 0], ["Ir", "1b", 0.5, 0.5, 0.5]]}}, "measured": ["Measured at an unlisted temperature: a = 3.383 Å (Acta Crystallographica 18, 837, 1965; COD 2310186). The relaxed volume is 0.3% smaller."], "notes_on_the_results": {"notes": ["Relaxed HoIr: space group Pm-3m, 2 atoms in the primitive cell, 19.31 Å³ per atom, 15.36 g/cm³", "Neighbours: Ho has 8 Ir at 2.93 Å and 6 Ho at 3.38 Å. Ir has 8 Ho at 2.93 Å and 6 Ir at 3.38 Å.", "Formation energy: −0.897 eV per atom, from hcp Ho (space group P6_3/mmc) and fcc Ir (space group Fm-3m).", "Magnetism: no moments. No lower state came from starting with parallel or opposed spins. The first, coarse run had moments, which died in the relaxation. Ho's 4f moment is left out, since its 4f electrons are held in the core.", "Band gap (vdW-DF3-opt2): none, so it is a metal. The density of states at the Fermi level, averaged over about 0.1 eV, is 0.43 per eV per atom."]}, "run_times": {"this_calculation": ["VASP, vdW-DF3-opt2 single point, 8 runs (light settings): from 9 s (2 atoms, 11×11×11 k-mesh) to 63 s (4 atoms, 512 k-points, spin-polarised) on 16 vCPUs, summing to 3.6 min.", "The learned potential PET-OMat, finite-difference Hessian to precondition DFT's relaxation, 3 runs (2 atoms): 8 to 10 s each on 4 vCPUs (AMD EPYC), summing to 27 s.", "VASP, vdW-DF3-opt2 relaxation, 3 runs (2 atoms, 3 steps): from 34 s (2,916 k-points) to 68 s (1,372 k-points, spin-polarised) on 16 vCPUs, summing to 2.7 min.", "VASP, vdW-DF3-opt2 single point with band energies (2 atoms, 1,024 k-points, bands at 118 k-points): 16 s on 16 vCPUs (Intel Xeon).", "Together these used 1.8 vCPU-hours."]}}